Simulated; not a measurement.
{"formula": "Yb5Ag3", "space_group": "I4/mcm", "property": "orbital make-up of the electronic states", "method": {"name": "r²SCAN, with Löwdin's projections of the states", "program": "our DFT code", "known_error": "In our tests on 61 crystals, our DFT code and VASP agreed within 0.05 eV on a centre and 1 point on a share nine times in ten, but another choice of orbitals often changes a share by 10 to 60% of itself, and typically moves a centre by 0.1 eV, or by 0.3 for an early metal's d and 0.7 for a metal's p."}, "notes": ["Our DFT code projects the states on free atoms' orbitals, made orthogonal by Löwdin's method, and our own script averages over energy, so counts and shares are approximate.", "A shell's centre is the mean energy of the middle 80% of its filled states, over all its element's atoms, and its marks are the means around their 10% and 90% points. Its count includes its share of the bonds, so a formally empty shell has one too.", "Energies are from the Fermi level, and states are counted down to −12 eV, or −17 for Yb 5d. A shell may have gaps between its marks, so its centre is a mean and needn't be a level. Weight in a distant band can pull a mark far out, and the centre too.", "Densities of states are of both spins, and are converged to about 5%, except beside narrow peaks and in dips. Those at the Fermi level are averaged over about 0.1 eV, so beside a steep edge they take in its tail.", "The rest of the states lies in shells that aren't named, such as most elements' outer s, or in no orbital, as between the atoms. Most metals' empty p shells aren't projected on, so their neighbours' counts and shares take in part of that weight.", "The d shell of Yb is wide enough to take in part of the neighbours' states, so its weight in the filled states and at the Fermi level can be too high.", "These states are calculated without spin–orbit coupling, which would split Yb 4f.", "The remaining notes are on the crystal's structure and ground state.", "r²SCAN binds trivalent Yb too weakly, by about 0.6 eV for each Yb atom beyond its usual error, and divalent YbCl₂ by 0.4, in our tests against measurement. It also puts Yb's filled 4f levels too high, which narrows the gap of a compound of divalent Yb or closes it."], "caution": "The crystal's structure or ground state is in some doubt; see the notes after the results.", "structure": {"cell": {"a": 7.758, "c": 14.463}, "sites": [["Yb", "4c", 0, 0, 0], ["Yb", "16l", 0.167, 0.667, 0.1469], ["Ag", "4a", 0, 0, 0.25], ["Ag", "8h", 0.3718, 0.8718, 0]], "relaxed_in": "r²SCAN", "starting_structure": "a measured one from the Crystallography Open Database"}, "values": {"filled_shells": {"Yb 5d": {"electrons_per_atom": 1.6, "centre_eV": -1.97, "lower_mark_eV": -5.0, "upper_mark_eV": -0.3}, "Yb 4f": {"electrons_per_atom": 13.8, "centre_eV": -0.32, "lower_mark_eV": -0.4, "upper_mark_eV": -0.2}, "Ag 4d": {"electrons_per_atom": 9.7, "centre_eV": -5.28, "lower_mark_eV": -5.9, "upper_mark_eV": -4.9}}, "states_at_the_fermi_level_per_eV_per_atom": 0.97, "mean_states_per_eV_per_atom_in_ranges_from_the_fermi_level": {"−1.5 to 0 eV": 6.21, "−0.3 to 0 eV": null, "0 to 0.3 eV": 0.73, "0 to 1.5 eV": 0.93}, "shares_at_the_fermi_level_percent": {"Yb 5d": 42, "Yb 4f": 42, "Ag 4d": 2, "the rest": 14}, "states_at_the_fermi_level_per_eV_per_atom_of_its_element": {"Yb 5d": 0.66, "Yb 4f": 0.65, "Ag 4d": 0.04}}, "ground_state": {"method": "r²SCAN", "program": "our DFT code", "energy_above_hull_meV_per_atom": 3, "magnetic_order": "none"}, "notes_on_the_results": {"notes": ["No value is given for the mean density of states from −0.3 to 0 eV, since the k-mesh may be too coarse for it.", "Within 1.5 eV of the Fermi level the density of states, per eV and atom and averaged over about 0.1 eV, is highest (36.87) at −0.30 eV. It stays above half of that from −0.42 to −0.23 eV. Within 1.5 eV of the Fermi level it is lowest (0.36) at the lower end of that range.", "The remaining notes are on the crystal's structure and ground state.", "Its volume ends 7% smaller than in the measured structure from which it began, which is beyond the usual error."]}, "run_times": {"this_property": ["Our DFT code, r²SCAN single point with density of states (16 atoms, 5×5×5 k-mesh, 10×10×10 k-mesh for the density of states): 72 s on 16 vCPUs (AMD EPYC)."]}}